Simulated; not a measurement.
{"formula": "La6CoRhPt2", "space_group": "R3", "property": "orbital make-up of the electronic states", "method": {"name": "r²SCAN, with Löwdin's projections of the states", "program": "our DFT code", "known_error": "In our tests on 61 crystals, our DFT code and VASP agreed within 0.05 eV on a centre and 1 point on a share nine times in ten, but another choice of orbitals often changes a share by 10 to 60% of itself, and typically moves a centre by 0.1 eV, or by 0.3 for an early metal's d and 0.7 for a metal's p."}, "notes": ["Our DFT code projects the states on free atoms' orbitals, made orthogonal by Löwdin's method, and our own script averages over energy, so counts and shares are approximate.", "A shell's centre is the mean energy of the middle 80% of its filled states, over all its element's atoms, and its marks are the means around their 10% and 90% points. Its count includes its share of the bonds, so a formally empty shell has one too.", "Energies are from the Fermi level, and states are counted down to −12 eV, or −17 for La 5d. A shell may have gaps between its marks, so its centre is a mean and needn't be a level. Weight in a distant band can pull a mark far out, and the centre too.", "Densities of states are of both spins, and are converged to about 5%, except beside narrow peaks and in dips. Those at the Fermi level are averaged over about 0.1 eV, so beside a steep edge they take in its tail.", "The rest of the states lies in shells that aren't named, such as most elements' outer s, or in no orbital, as between the atoms. Most metals' empty p shells aren't projected on, so their neighbours' counts and shares take in part of that weight.", "The d shell of La is wide enough to take in part of the neighbours' states, so its weight in the filled states and at the Fermi level can be too high.", "The f shell of La is empty in the free atom, so its count is mixed in from other states, and its weight in the filled states and at the Fermi level depends much on the projection.", "These states are calculated without spin–orbit coupling, which would split Pt 5d.", "The remaining notes are on the crystal's structure and ground state.", "r²SCAN puts the magnetic metals Cr, Fe and Co too low in energy beside many of their compounds, so one that has been made can seem unstable, most of all where that element is among its competing phases."], "values": {"filled_shells": {"La 5d": {"electrons_per_atom": 2.1, "centre_eV": -2.06, "lower_mark_eV": -4.2, "upper_mark_eV": -0.3}, "La 4f": {"electrons_per_atom": 0.2, "centre_eV": -2.01, "lower_mark_eV": -4.0, "upper_mark_eV": -0.3}, "Co 3d": {"electrons_per_atom": 8.0, "centre_eV": -1.45, "lower_mark_eV": -1.8, "upper_mark_eV": -1.1}, "Rh 4d": {"electrons_per_atom": 8.4, "centre_eV": -2.54, "lower_mark_eV": -3.2, "upper_mark_eV": -1.9}, "Pt 5d": {"electrons_per_atom": 8.9, "centre_eV": -3.9, "lower_mark_eV": -4.2, "upper_mark_eV": -3.1}}, "states_at_the_fermi_level_per_eV_per_atom": 0.81, "mean_states_per_eV_per_atom_in_ranges_from_the_fermi_level": {"−1.5 to 0 eV": 0.85, "−0.3 to 0 eV": 0.62, "0 to 0.3 eV": 0.91, "0 to 1.5 eV": 1.33}, "shares_at_the_fermi_level_percent": {"La 5d": 62, "La 4f": 7, "Co 3d": 5, "Pt 5d": 3, "Rh 4d": 2, "the rest": 21}, "states_at_the_fermi_level_per_eV_per_atom_of_its_element": {"La 5d": 0.83, "La 4f": 0.091, "Co 3d": 0.42, "Rh 4d": 0.18, "Pt 5d": 0.11}}, "structure": {"cell": {"a": 7.206, "c": 19.93}, "sites": [["La", "9b", 0.0032, 0.6612, 0], ["La", "9b", 0.0006, 0.3159, 0.8316], ["Co", "3a", 0, 0, 0.7436], ["Rh", "3a", 0, 0, 0.245], ["Pt", "3a", 0, 0, 0.0855], ["Pt", "3a", 0, 0, 0.5821]], "relaxed_in": "r²SCAN", "starting_structure": "a calculated one from the Alexandria database"}, "ground_state": {"method": "r²SCAN", "program": "our DFT code", "energy_above_hull_meV_per_atom": 101, "magnetic_order": "none"}, "notes_on_the_results": {"notes": ["Within 1.5 eV of the Fermi level the density of states, per eV and atom and averaged over about 0.1 eV, is highest (2.51) at the lower end of that range. Within 1.5 eV of the Fermi level it is lowest (0.41) at −0.25 eV."]}, "run_times": {"this_property": ["Our DFT code, r²SCAN single point with density of states (10 atoms, 6×6×6 k-mesh, 11×11×11 k-mesh for the density of states): 84 s on 16 vCPUs (AMD EPYC)."]}}